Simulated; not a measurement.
{"formula": "WO2", "space_group": "P2_1/c", "property": "relaxed structure and ground state", "method": {"name": "B3LYP", "program": "dft", "in_general": "The crystal is relaxed with density functional theory in a plane-wave PAW code, using B3LYP, a hybrid functional that was fitted to molecules, with a fifth of exact exchange, with spin. DFT starts from a learned potential's guess (PET-MAD or PET-OMat) where that lies near the starting structure, and from the starting structure too where the guess goes far. A few collinear magnetic orders are tried wherever a moment survives, and the relaxation keeps the starting symmetry unless such an order lowers it. All this is at 0 K, for perfectly ordered crystals, without zero-point energy, spin–orbit coupling, a Hubbard U or long-range dispersion forces. Here r²SCAN relaxes each crystal first and searches its magnetic orders. B3LYP then relaxes it again on a coarser k-mesh, and its energy is corrected to the usual mesh by the change that r²SCAN shows between the two. In HSE06, where we tested it, that leaves an error of about 2 meV per atom in an insulator, and up to 20 in a metal. Where both functionals give a crystal no moments and a gap of over 0.15 eV, and r²SCAN shows that the coarser mesh displaces its structure, that is corrected in the same way."}, "values": {"volume_Å3_per_atom": 11.31, "density_g_per_cm3": 10.56, "formation_energy_eV_per_atom": -2.087, "band_gap_eV": 0.24, "least_direct_gap_eV": 0.75, "magnetic_order": "none"}, "structure": {"cell": {"a": 5.594, "b": 4.947, "c": 5.715, "beta": 120.85}, "sites": [["W", "4e", 0.2269, 0.0077, 0.2119], ["O", "4e", 0.1133, 0.7215, 0.3783], ["O", "4e", 0.3896, 0.1993, 0.5911]], "relaxed_in": "B3LYP", "starting_structure": "a guess that was made from an entry of the Crystallography Open Database, and that a learned potential may have relaxed", "before_relaxation": {"space_group": "P2_1/c", "cell": {"a": 5.564, "b": 4.899, "c": 5.664, "beta": 120.44}, "sites": [["W", "4e", 0.2309, 0.0088, 0.2162], ["O", "4e", 0.1138, 0.7212, 0.3793], ["O", "4e", 0.3901, 0.1981, 0.5916]]}}, "notes_on_the_results": {"notes": ["Relaxed WO₂: space group P2_1/c, 12 atoms in the primitive cell, 11.31 Å³ per atom, 10.56 g/cm³", "Neighbours: W has 6 O at 1.98 to 2.11 Å and 1 W at 2.45 Å [WO₆ octahedron, angles 83 to 105°]. O1 has 3 W (1 at 1.98, 1 at 2.00 and 1 at 2.02 Å). O2 has 3 W (1 at 2.01, 1 at 2.10 and 1 at 2.11 Å).", "Formation energy: −2.087 eV per atom, from bcc W (space group Im-3m) and O₂ molecules.", "Magnetism: no moments. No lower state with moments came from a search in r²SCAN, or from a start with high spins in B3LYP.", "r²SCAN had relaxed the crystal to 11.09 Å³ per atom.", "Band gap (B3LYP): 0.24 eV, indirect, from a point near k = (0.46, 0, −0.54) to a point near k = (0.16, 0, 0.15). The least direct gap is 0.75 eV, at a point near k = (0.65, 0, −0.31). Here k is in the reciprocal axes of the conventional cell. On this structure r²SCAN has no gap."]}, "run_times": {"this_calculation": ["The learned potential PET-MAD, first guess at the structure, which DFT may not use (12 atoms): 10 s on 4 vCPUs (Intel Xeon).", "r²SCAN single point, 9 runs (12 atoms): from 4 s (120 k-points, light settings) to 12 s (144 k-points, light settings) on 4 vCPUs, summing to 66 s.", "r²SCAN single point, 5 runs: from 4 s (12 atoms, 120 k-points, spin-polarised, light settings) to 19 s (12 atoms, 672 k-points) on 16 vCPUs, summing to 55 s.", "r²SCAN relaxation (12 atoms, 288 k-points, 7 steps): 15 s on 16 vCPUs (Intel Xeon).", "r²SCAN+U single point, 10 runs: from 4 s (12 atoms, 120 k-points, light settings) to 12 s (12 atoms, 120 k-points, spin-polarised, light settings) on 4 vCPUs (AMD EPYC), summing to 77 s.", "r²SCAN+U single point, 12 runs: from 5 s (24 atoms, 72 k-points, spin-polarised, light settings) to 21 s (12 atoms, 672 k-points) on 16 vCPUs, summing to 2.4 min.", "r²SCAN+U single point (12 atoms, 120 k-points, spin-polarised, light settings): 12 s on 16 vCPUs (AMD EPYC).", "r²SCAN+U search for the lowest filling of the orbitals (24 atoms, 12 k-points, spin-polarised, light settings): 53 s on 4 vCPUs (AMD EPYC).", "B3LYP single point, 5 runs: from 29 s (12 atoms, 96 k-points) to 1.8 min (24 atoms, 48 k-points, spin-polarised) on 16 vCPUs, summing to 5.1 min.", "B3LYP single point, 5 runs: from 40 s (12 atoms, 126 k-points) to 8.0 min (24 atoms, 48 k-points, spin-polarised) on 16 vCPUs, summing to 17 min.", "PBEsol+U single point, 3 runs (spin-polarised): from 5 s (12 atoms, 3×3×3 k-mesh) to 5 s (24 atoms, 12 k-points) on 4 vCPUs (AMD EPYC), summing to 15 s.", "PBEsol+U search for the lowest filling of the orbitals (24 atoms, 12 k-points, spin-polarised, light settings): 27 s on 4 vCPUs (AMD EPYC).", "B3LYP relaxation (12 atoms, 96 k-points, 7 steps): 83 s on 16 vCPUs (Intel Xeon).", "r²SCAN single point with band energies, 3 runs (12 atoms, 320 k-points): from 14 s (bands at 26 k-points) to 43 s (bands at 1,553 k-points) on 16 vCPUs (Intel Xeon), summing to 78 s.", "B3LYP single point with band energies, 4 runs (12 atoms, 126 k-points): from 30 s (bands at 5 k-points) to 57 s (bands at 10 k-points) on 16 vCPUs, summing to 3.0 min.", "Together these used 8.6 vCPU-hours."]}}